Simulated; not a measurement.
{"formula": "Mg0.75Zn0.25Te", "space_group": "P6_3mc", "property": "random alloy", "of": {"alloy": "Mg1-xZnxTe", "x": 0.25}, "method": {"name": "r²SCAN+rVV10 on a special quasirandom cell of 88 atoms, at 0 K and without the entropy of mixing; the gap is HSE06's without spin–orbit coupling, self-consistent on one k-point, plus what a dense mesh adds in the end members, and with degenerate band edges averaged", "program": "The DFT code, and icet 4.0 for the arrangement", "known_error": "In our tests on 14 alloys of tetrahedral semiconductors, the gap (with spin–orbit coupling, where that was calculated) was on average 0.2 eV narrower than the measured one (mostly at low temperature); outside the nitrides the bowing was on average 0.1 eV off, and usually too small; and six alloys' interaction parameters lay on average 0.03 eV from those fitted to phase diagrams, usually above."}, "notes": ["The gap with spin–orbit coupling is HSE06's, less the 0.26 eV that the coupling takes from the end members' gaps in r²SCAN+rVV10, in proportion.", "The distances are means over each shared site's 4 nearest atoms.", "The formation energy is relative to hcp Zn, hcp Mg and trigonal Te."], "structure": {"cell": {"a": 4.489, "c": 7.342}, "sites": [[{"Mg": 0.75, "Zn": 0.25}, "2b", "1/3", "2/3", 0], ["Te", "2b", "1/3", "2/3", 0.3751]], "relaxed_in": "r²SCAN+rVV10", "starting_structure": "one between the relaxed MgTe and ZnTe, both begun in the structure of MgTe, which is a measured one from the Crystallography Open Database"}, "values": {"band_gap_eV": 2.96, "band_gap_with_spin_orbit_eV": 2.7, "gap_type": "direct", "valence_top_at": "Γ", "conduction_bottom_at": "Γ", "bowing_at_this_x_eV": 0.85, "end_members_gaps_in_this_structure_eV": {"MgTe": 3.38, "ZnTe": 2.35}, "mixing_energy_meV_per_atom": 11.5, "interaction_parameter_eV_per_shared_site": 0.123, "formation_energy_eV_per_atom": -0.893, "density_g_per_cm3": 4.2, "volume_Å3_per_atom": 32.04, "volume_above_vegards_law_percent": 0.0, "mean_nearest_neighbour_distances_Å": {"Mg–Te": 2.78, "Zn–Te": 2.66}}, "ground_state": {"method": "r²SCAN+rVV10", "program": "dft", "energy_above_hull_meV_per_atom": 12}, "notes_on_the_results": {"notes": ["The structure is the supercell's average, in MgTe's symmetry, and the atoms lie up to 0.19 Å from its sites. A learned potential took the relaxation's first steps, and DFT finished it.", "Another structure of this formula, one from Alexandria in space group P-43m, lies 3 meV per atom above the crystal, which counts as a tie, and has nearly the same volume."]}, "run_times": {"this_property": ["r²SCAN+rVV10 single point, 7 runs (4 atoms): from 4 s (75 k-points) to 11 s (176 k-points) on 4 vCPUs, summing to 51 s.", "r²SCAN+rVV10 relaxation, 2 runs (4 atoms): 7 s (75 k-points, 4 steps) and 8 s (108 k-points, 5 steps) on 4 vCPUs (AMD EPYC).", "r²SCAN+rVV10 relaxation (88 atoms, 2×2×2 k-mesh, 4 steps): 2.5 min on 16 vCPUs (AMD EPYC).", "r²SCAN+rVV10 single point with band energies, 6 runs (4 atoms): from 4 s (75 k-points, bands at 3 k-points) to 14 s (75 k-points, bands at 60 k-points) on 4 vCPUs, summing to 46 s.", "r²SCAN+rVV10 single point with band energies (88 atoms, 1 k-point, bands at 1 k-point): 27 s on 16 vCPUs (AMD EPYC).", "r²SCAN+rVV10+SOC single point with band energies, 3 runs (4 atoms): from 8 s (75 k-points, bands at 9 k-points) to 11 s (22 k-points, bands at 4 k-points) on 4 vCPUs, summing to 28 s.", "r²SCAN+rVV10+SOC single point with band energies (4 atoms, 75 k-points, with a search for the band edges over many further k-points): 5 s on 16 vCPUs (AMD EPYC).", "The learned potential PET-MAD, first guess at the structure, which DFT may not use (4 atoms): 12 s on 4 vCPUs (AMD EPYC).", "The learned potential PET-MAD, relaxations of the shaken end members, with the choice of their supercell (88 atoms): 53 s on 4 vCPUs (AMD EPYC).", "HSE06 single point with band energies, 4 runs (4 atoms, bands at 4 k-points): from 11 s (48 k-points) to 20 s (22 k-points) on 16 vCPUs (AMD EPYC), summing to 69 s.", "icet and the learned potential PET-MAD, search for a special quasirandom structure, and its relaxation to start DFT from (88 atoms): 45 s on 4 vCPUs (AMD EPYC).", "HSE06 single point with unfolded bands (88 atoms, 1 k-point, bands at 1 k-point): 20 min on 32 vCPUs (AMD EPYC).", "Together these used 12 vCPU-hours.", "Of these, the runs added for a random alloy's supercell (methods run: r²SCAN+rVV10, a learned potential, HSE06, r²SCAN+rVV10+SOC) used 12 vCPU-hours.", "A calculation may also rest on runs that weren't added for it.", "Its runs, timed or not, include those on its pure end members."]}}